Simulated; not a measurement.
{"formula": "(H3O)HSO4", "space_group": "P2_1/c", "property": "refractive index and optical absorption", "method": {"name": "r²SCAN+rVV10 by independent particles, moved to HSE06's gap, without excitons, local fields, phonons or spin–orbit coupling", "program": "dft", "known_error": "In our tests on three crystals of molecules or rare-gas atoms the refractive index was 6 to 9% too high, partly because their relaxed cells are denser than the measured ones."}, "notes": ["The onsets rest on HSE06's gap, which is too narrow in such crystals, and leave out excitons, which lower a real edge and so take back much of that error, or reverse it. In our two tests, that gap lay 0.3 and 0.4 eV above the measured edge of absorption.", "The remaining notes are on the crystal's structure and ground state.", "In a crystal of molecules, the gap in r²SCAN+rVV10 was typically 35 to 45% narrower than by G₀W₀ in our tests."], "values": {"refractive_index_at_long_wavelengths": 1.53, "electronic_permittivity": 2.34, "refractive_index_at_589_nm": 1.54, "refractive_index_at_589_nm_by_polarisation": {"at 23° from a": 1.5, "along b": 1.55, "at 39° from c": 1.56}, "birefringence_at_long_wavelengths": 0.058, "birefringence_at_589_nm": 0.059, "abbe_number": 90, "onset_of_direct_absorption_at_1_per_μm_eV": 8.97, "onset_above_band_gap_eV": 1.09, "onset_of_direct_absorption_at_10_per_μm_eV": 9.9, "direct_absorption_at_589_nm_per_μm": 0, "efficiency_of_an_ideal_solar_cell_0.5_μm_thick_by_direct_absorption_percent": 0.0}, "structure": {"cell": {"a": 6.944, "b": 6.917, "c": 8.005, "beta": 106.19}, "sites": [["H", "4e", 0.0932, 0.1834, 0.104], ["H", "4e", 0.2313, 0.6656, 0.795], ["H", "4e", 0.2769, 0.6163, 0.2252], ["H", "4e", 0.4073, 0.6933, 0.4177], ["S", "4e", 0.2494, 0.1557, 0.4569], ["O", "4e", 0.0559, 0.2408, 0.4926], ["O", "4e", 0.1713, 0.0638, 0.2852], ["O", "4e", 0.2701, 0.6973, 0.328], ["O", "4e", 0.3385, 0.0145, 0.5904], ["O", "4e", 0.3841, 0.1834, 0.9545]], "relaxed_in": "r²SCAN+rVV10", "starting_structure": "a measured one from the Crystallography Open Database"}, "ground_state": {"method": "r²SCAN+rVV10", "program": "dft", "energy_above_hull_meV_per_atom": 0, "magnetic_order": "none"}, "notes_on_the_results": {"notes": ["Every transition is moved up by 1.34 eV, which makes the least direct gap 7.89 eV, as in HSE06. That is also its band gap, to within 0.02 eV.", "The transition across r²SCAN+rVV10's least direct gap, at Γ, is forbidden or nearly so: its Kane energy 2|p|²/m is under 0.01 eV. The first transition at that point whose mean Kane energy is 1 eV or more lies 1.66 eV higher.", "Direct absorption that is under 1 per μm, but can still matter in a thick piece, begins at the least direct gap of 7.89 eV.", "Some polarisation reaches 1 per μm at 8.90 eV, and at 9.43 eV all of them do, a spread of 0.54 eV. The first polarisation lies at 17° from c and the last at 34° from a, 89° apart.", "Up to 15 eV, the mean ε₂, smoothed by 0.1 eV, has peaks of 3.7 at 11.6 eV and 2.5 at 13.4 eV."]}, "run_times": {"this_property": ["HSE06 single point with band energies (40 atoms, 18 k-points, bands at 7 k-points): 20 s on 16 vCPUs (AMD EPYC).", "r²SCAN+rVV10 single point with independent-particle optics (40 atoms, 48 k-points, 12-point k-mesh for the optics, 184 bands, k·p interpolation between the k-points): 34 s on 16 vCPUs (AMD EPYC).", "r²SCAN+rVV10 single point with independent-particle optics (40 atoms, 48 k-points, 1 k-point for the optics, 73 empty bands): 14 s on 16 vCPUs (AMD EPYC).", "Together these used 18 vCPU-minutes."]}}